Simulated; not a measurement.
{"formula": "Tl2Hg3Se4", "space_group": "C2/c", "property": "relaxed structure and ground state", "method": {"name": "AM05", "program": "VASP 6.6.1", "in_general": "The crystal is relaxed with density functional theory in VASP, a plane-wave PAW code, using AM05, a GGA functional, with spin. DFT starts from a learned potential's guess (PET-MAD or PET-OMat) where that lies near the starting structure, and from the starting structure too where the guess goes far. A few collinear magnetic orders are tried wherever a moment survives, and the relaxation keeps the starting symmetry unless such an order lowers it. All this is at 0 K, for perfectly ordered crystals, without zero-point energy, spin–orbit coupling, a Hubbard U or long-range dispersion forces. VASP gives the energies, forces and stresses, and our own optimiser moves the atoms and the cell, with the stress corrected for the finite cutoff.", "caveats": ["Spin–orbit coupling, which is left out, may narrow this gap. In our tests on 202 insulators with thallium, pooled over methods from PBE and r²SCAN to hybrids and G₀W₀, it took 0.15 eV off the gap in the median, and up to 1.0."]}, "values": {"volume_Å3_per_atom": 28.78, "density_g_per_cm3": 8.5, "formation_energy_eV_per_atom": -0.26, "band_gap_eV": 1.1, "least_direct_gap_eV": 1.26, "magnetic_order": "none"}, "structure": {"cell": {"a": 12.21, "b": 6.905, "c": 13.604, "beta": 115.4}, "sites": [["Tl", "8f", 0.1793, 0.0857, 0.0558], ["Hg", "4e", 0, 0.1293, 0.25], ["Hg", "8f", 0.0558, 0.3827, 0.6495], ["Se", "8f", 0.0918, 0.3499, 0.4294], ["Se", "8f", 0.1795, 0.1059, 0.756]], "relaxed_in": "AM05", "starting_structure": "a measured one from the Crystallography Open Database", "before_relaxation": {"space_group": "C2/c", "cell": {"a": 11.977, "b": 6.926, "c": 13.203, "beta": 116.36}, "sites": [["Tl", "8f", 0.1648, 0.0865, 0.0456], ["Hg", "4e", 0, 0.1338, 0.25], ["Hg", "8f", 0.0625, 0.3835, 0.6529], ["Se", "8f", 0.0972, 0.3621, 0.4309], ["Se", "8f", 0.1828, 0.1018, 0.7631]]}}, "measured": ["Measured at an unlisted temperature: a = 11.977 Å, b = 6.926 Å, c = 13.203 Å and β = 116.36° (Johnsen et al., Chemistry of Materials, 2011; COD 4000818). The relaxed volume is 5.6% larger. In the measured cell, the relaxed fractional coordinates put every atom within 0.17 Å of its measured place."], "notes_on_the_results": {"notes": ["Relaxed Tl₂Hg₃Se₄: space group C2/c, 18 atoms in the primitive cell, 28.78 Å³ per atom, 8.50 g/cm³", "Neighbours: Tl has 4 Se at 3.03 to 3.40 Å, 1 Tl at 3.56 Å and 1 Hg at 3.66 Å [TlSe₄, all to one side, with angles of 70 to 159°; 1 more Se at 3.86 Å]. Hg1 has 4 Se (2 at 2.68 and 2 at 2.70 Å) [HgSe₄ tetrahedron, angles 106 to 113°]. Hg2 has 4 Se (2 at 2.48, 1 at 3.22 and 1 at 3.30 Å, the nearest two 167° apart), 1 Hg at 3.54 Å and 1 Tl at 3.66 Å [HgSe₄, with angles of 83 to 167°]. Se1 has 3 Hg (1 at 2.48, 1 at 2.68 and 1 at 3.22 Å, the nearest two 95° apart) and 2 Tl at 3.17 and 3.40 Å. Se2 has 3 Hg (1 at 2.48, 1 at 2.70 and 1 at 3.30 Å, the nearest two 99° apart) and 2 Tl at 3.03 and 3.21 Å.", "Formation energy: −0.260 eV per atom, from hcp Tl (space group P6_3/mmc), solid Hg (space group R-3m) and trigonal Se (space group P3_121).", "Magnetism: no moments survive from a start with parallel spins.", "Band gap (AM05): 1.10 eV, indirect, from the zone-boundary point k = (0.5, 0.5, 0) to Γ. The least direct gap is 1.26 eV, at Γ. Spin–orbit coupling, which is left out, may narrow this gap. In our tests on 202 insulators with thallium, pooled over methods from PBE and r²SCAN to hybrids and G₀W₀, it took 0.15 eV off the gap in the median, and up to 1.0. Here k is in the reciprocal axes of the conventional cell."]}, "run_times": {"this_calculation": ["VASP, AM05 single point (18 atoms, 15 k-points, spin-polarised, light settings): 62 s on 32 vCPUs (Intel Xeon).", "The learned potential PET-OMat, finite-difference Hessian to precondition DFT's relaxation, 2 runs (18 atoms): 9 s each on 4 vCPUs.", "VASP, AM05 relaxation, 2 runs (18 atoms): 6.9 min (50 k-points, 3 steps) and 7.6 min (15 k-points, 4 steps) on 32 vCPUs (AMD EPYC).", "VASP, AM05 single point with band energies (18 atoms, 24 k-points, bands at 74 k-points): 6.0 min on 32 vCPUs (AMD EPYC).", "Together these used 11 vCPU-hours."]}}